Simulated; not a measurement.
{"formula": "Fe3C", "space_group": "Pnma", "property": "the elastic constants, and the bulk, shear and Young's moduli, in a hybrid", "method": {"name": "small strains in a hybrid, starting from the crystal as relaxed in B3LYP", "program": "dft", "run_in": "B3LYP", "in_general": "The crystal is strained slightly along each independent direction, in the hybrid that relaxed it and its own magnetic order. Each cell's atoms are relaxed on a coarse k-mesh, and r²SCAN's change of stress on a fine one corrects for that, except in a magnetic or correlated insulator, or where a strain nearly closes r²SCAN's gap. The moduli are Hill's means at 0 K. The DFT code relaxes the crystal and each strained cell's atoms, and gives the stresses. Our own scripts combine them and fit the constants."}, "caution": "Some of these results are doubtful; see the notes after them.", "structure": {"cell": {"a": 5.31, "b": 6.508, "c": 4.816}, "sites": [["Fe", "4c", 0.0412, 0.25, 0.1754], ["Fe", "8d", 0.1771, 0.0616, 0.6587], ["C", "4c", 0.3635, 0.25, 0.9472]], "relaxed_in": "B3LYP", "starting_structure": "a measured one from the Crystallography Open Database"}, "values": {"bulk_modulus_in_GPa": null, "shear_modulus_in_GPa": null, "Young's_modulus_in_GPa": null}, "notes_on_the_results": {"notes": ["There are no reliable elastic constants in B3LYP. A strained cell lies 1.0 meV per atom higher than it would if its stress were linear in the strain, so the stresses give no reliable elastic constants. That can happen where a strain lets an open shell's orbitals or spins settle into another state, or where the crystal is near an instability.", "A linear fit to the stresses all the same gives, in GPa, C₁₁ = 278, C₁₂ = 116, C₁₃ = 120, C₂₂ = 353, C₂₃ = 115, C₃₃ = 296, C₄₄ = −20.6, C₅₅ = 89.3, C₆₆ = 51.2 (atoms relaxed under strains of about 2%, x along a and y in the plane of a and b). By those the crystal would be mechanically unstable. These numbers may be far off, and don't count as results."]}, "run_times": {"this_calculation": ["r²SCAN relaxation in a fixed cell for the elastic constants, 7 runs (16 atoms, 1,188 k-points, spin-polarised): from 6.5 min to 11 min (both of those: 5 steps) on 16 vCPUs, summing to 58 min.", "B3LYP relaxation in a fixed cell for the elastic constants, 7 runs (16 atoms, 24 k-points, spin-polarised): from 6.5 min (6 steps) to 15 min (7 steps) on 16 vCPUs, summing to 67 min.", "r²SCAN single point for the elastic constants, 13 runs (16 atoms, spin-polarised): from 17 s (24 k-points) to 36 s (36 k-points) on 4 vCPUs, summing to 5.3 min.", "r²SCAN single point for the elastic constants, 7 runs (16 atoms, 1,188 k-points, spin-polarised): 58 s to 4.4 min each on 16 vCPUs, summing to 22 min.", "B3LYP single point for the elastic constants, 6 runs (16 atoms, 36 k-points, spin-polarised): 1.9 to 3.8 min each on 16 vCPUs, summing to 18 min.", "Together these used 44 vCPU-hours."]}}